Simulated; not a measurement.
{"formula": "Ca2Pt2Sn3", "space_group": "C2/m", "property": "electric field gradients and quadrupole couplings", "method": {"name": "r²SCAN", "program": "dft", "known_error": "These runs use's own PAW data, which differ from the ground state's."}, "notes": ["The gradients are for atoms at rest. Vzz is the tensor's principal value of largest size. A coupling is the size of eQVzz/h, for the isotope's tabulated quadrupole moment Q (Stone, IAEA, INDC(NDS)-0833, 2021). A site's number counts its element's sites in the structure's order.", "Spin–orbit coupling is left out, which can move the gradients at and beside Pt and Sn. In our tests it moved some heavy elements' by next to nothing, and Bi's in Bi₂Se₃ by over half.", "We haven't compared a gradient at Pt with measurement, so the known error doesn't cover it."], "caution": "Some of these results are doubtful; see the notes after them.", "values": {"sites": {"Ca": {"Vzz_1e21_V_per_m2": -2.08, "asymmetry": 0.83, "isotope": "43Ca", "quadrupole_coupling_size_MHz": 2.06, "highest_NQR_line_MHz": 0.408}, "Pt": {"Vzz_1e21_V_per_m2": 9.34, "asymmetry": 0.16, "Vzz_axis": "at 23° to its shortest bond (to Sn)"}, "Sn1": {"Vzz_1e21_V_per_m2": 15.9, "asymmetry": 0.04}, "Sn2": {"Vzz_1e21_V_per_m2": 11.9, "asymmetry": 0.13}}}, "structure": {"cell": {"a": 10.935, "b": 4.305, "c": 7.539, "beta": 114.59}, "sites": [["Ca", "4i", 0.3492, 0, 0.202], ["Pt", "4i", 0.3579, 0, 0.7708], ["Sn", "2a", 0, 0, 0], ["Sn", "4i", 0.1229, 0, 0.45]], "relaxed_in": "r²SCAN", "starting_structure": "a calculated one from the Alexandria database"}, "ground_state": {"method": "r²SCAN", "program": "dft", "energy_above_hull_meV_per_atom": 104, "magnetic_order": "none"}, "notes_on_the_results": {"notes": ["By Löwdin's projections in the DFT code, Pt's d orbitals hold 9.11 electrons, and dxy + dx²−y² − (dxz + dyz)/2 − dz² is +0.09, with z along the axis of Vzz. These counts move charge from anions to cations, so they compare only between sites with like neighbours, and to about 0.03 electron. A positive imbalance makes Vzz more positive, but uneven p orbitals, which aren't counted, often outweigh it.", "The gradient at Pt is what is left of large parts that cancel.", "At Ca, Sn1 and Sn2, a coarser mesh of k-points may change the gradient by up to a quarter, or by 0.04 × 10²¹ V/m² where it is small.", "Where the asymmetry is near 1, Vzz's sign and axis say little."]}, "run_times": {"this_property": ["r²SCAN single point with electric field gradients (7 atoms, 2,673 k-points): 70 s on 16 vCPUs (Intel Xeon).", "r²SCAN single point with electric field gradients on a coarser k-mesh as a check (7 atoms, 1,152 k-points): 2.6 min on 4 vCPUs (Intel Xeon).", "r²SCAN single point (7 atoms, 525 k-points): 37 s on 4 vCPUs (Intel Xeon).", "Together these used 31 vCPU-minutes."]}}